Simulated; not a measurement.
{"material": "amorphous AlLuO₃ on InAs", "family": "amorphous insulators on silicon, germanium and other cubic channels", "design": {"channel": "InAs", "host": "Al", "guest": "Lu", "share": 0.5, "nitrogen": 0}, "what": "one periodic stack of amorphous AlLuO₃ and InAs(001), with two interfaces", "formula": "Al33In48Lu33As40O111", "method": "A stack is periodic, with two abrupt interfaces on InAs(001), and has no native oxide, interlayer, hydrogen or fixed charge. Both of the channel's faces end in In. The insulator has just enough extra anions to take the electrons of the faces' cut bonds. The insulator was melted and quenched between the faces by the learned potential PET-MAD, with every mass set to 25 u, under restraints that keep the channel whole, its back bonds free of anions, the anions apart and the film unpolarised. Then r²SCAN relaxed it for up to about eight steps at one k-point, with the channel's inner planes held, and lined up the two sides by the potentials at their atoms. The insulator's edges are medians over 6 cells of the glass alone, which PET-MAD quenched and r²SCAN relaxed. They are from PBE0 with 1/ε∞ of exact exchange, in one snapshot of PET-MAD's zero-point and 300 K vibrations. The channel's edges are HSE06's at r²SCAN's lattice, with the valence edge raised as spin–orbit coupling raises r²SCAN's. The code is our DFT code, but for the channel's lattice and spin–orbit shift and the glass's ε∞, which are VASP's.", "check_against_measurements": {"summary": "This method failed its check, against internal photoemission from one group on 12 channels and photoemission from seven groups on silicon. Between channels, a change in the insulator's conduction edge over the channel's valence edge was 0.68 eV off (root mean square), where 0.5 was allowed and predicting no change gives 0.70. A change of insulator was 0.69 eV off for electrons, against 0.64, and 0.87 for holes, against 0.92. Without silica, both were about twice as far off as predicting no change. Against internal photoemission, the conduction edges of insulators other than silica lay 0.5 eV too low on silicon, on average, and 0.5 eV too high on germanium. Barriers for holes were 0.7 eV too high on average, and Al₂O₃'s and HfO₂'s on silicon 0.9 to 2.3 eV too high. Nine of the alloy channels weren't compared, SiGe among them. The channel's gap, which the barrier for electrons subtracts, is unchecked, as are the density, the permittivity and the bonds.", "properties": {}}, "caveats": ["The potential feels no long-range field, and it sets where the ions near the interface end up, and so the interface's dipole. Melting eight pairs again in r²SCAN moved their mean barriers by up to 0.7 eV, and the standard errors leave that out.", "A stack has a gap if r²SCAN gives it over 0.3 eV at its one k-point. The others are averaged in, and the mean is unsound if they are the majority.", "By our own rule, a cell is partly crystallised if its cations' strongest Bragg peak is over half a perfect crystal's. Glassy ones have 0.15 to 0.4 of it, and some lie between.", "The hybrid's gaps of these glasses can miss those of real films by about 2 eV either way. Silica's is 9.9 eV against a measured 8.9 (Afanas'ev and Stesmans, 2000)."], "against_photoemission": "This very pair wasn't compared. In the check's Al₂O₃ on InAs, the insulator's conduction edge over the channel's valence edge is 0.26 eV above one group's measured value, and the barrier for holes is 0.80 eV above what follows from that group's gap of the insulator. This design may miss by another amount.", "this_stack": {"electron_barrier_ev": 3.43, "hole_barrier_ev": 2.73, "r2scan_gap_at_one_k_point_ev": 1.216}, "mean_of_all_stacks": {"electron_barrier_ev": 3.358, "hole_barrier_ev": 2.803, "percent_with_a_gap": 100.0}, "partly_crystallised": false, "strongest_bragg_peak_of_the_cations": 0.182, "mean_atom_of_the_channel_faces": {"bonds_to_insulator_anions": 2.312, "bonds_to_insulator_cations": 0.312, "bonds_along_the_face": 0.0, "share_with_under_four_bonds": 0.062}, "largest_force_left_ev_angstrom": 0.818, "quench_ps": 13.8, "structure_from_learned_potential": {"lattice_angstrom": [[12.219, 0.0, 0.0], [0.0, 12.219, 0.0], [0.0, 0.0, 32.59]], "sites_fractional": [["In", 0.0317, 0.0311, 0.4619], ["In", 0.2498, 0.2622, 0.4546], ["In", 0.9851, 0.4843, 0.479], ["In", 0.286, 0.7853, 0.4734], ["In", 0.5013, 0.0095, 0.4522], ["In", 0.7574, 0.2615, 0.4705], ["In", 0.4775, 0.4684, 0.4561], ["In", 0.7349, 0.7847, 0.4828], ["As", 0.1062, 0.386, 0.4196], ["As", 0.3746, 0.1368, 0.4114], ["As", 0.1303, 0.8712, 0.4235], ["As", 0.3704, 0.6325, 0.4221], ["As", 0.6342, 0.3726, 0.4163], ["As", 0.8738, 0.1295, 0.422], ["As", 0.6319, 0.8724, 0.4186], ["As", 0.8655, 0.6352, 0.4358], ["In", 0.9978, 0.2503, 0.3731], ["In", 0.2464, 0.9954, 0.3732], ["In", 0.9945, 0.7465, 0.3789], ["In", 0.2465, 0.5035, 0.3752], ["In", 0.508, 0.2578, 0.3697], ["In", 0.7548, 0.0022, 0.3737], ["In", 0.4988, 0.7471, 0.3738], ["In", 0.758, 0.5131, 0.3767], ["As", 0.125, 0.125, 0.3281], ["As", 0.375, 0.375, 0.3281], ["As", 0.125, 0.625, 0.3281], ["As", 0.375, 0.875, 0.3281], ["As", 0.625, 0.125, 0.3281], ["As", 0.875, 0.375, 0.3281], ["As", 0.625, 0.625, 0.3281], ["As", 0.875, 0.875, 0.3281], ["In", 0.0, 0.0, 0.2812], ["In", 0.25, 0.25, 0.2812], ["In", 0.0, 0.5, 0.2812], ["In", 0.25, 0.75, 0.2812], ["In", 0.5, 0.0, 0.2812], ["In", 0.75, 0.25, 0.2812], ["In", 0.5, 0.5, 0.2812], ["In", 0.75, 0.75, 0.2812], ["As", 0.125, 0.375, 0.2343], ["As", 0.375, 0.125, 0.2343], ["As", 0.125, 0.875, 0.2343], ["As", 0.375, 0.625, 0.2343], ["As", 0.625, 0.375, 0.2343], ["As", 0.875, 0.125, 0.2343], ["As", 0.625, 0.875, 0.2343], ["As", 0.875, 0.625, 0.2343], ["In", 0.0, 0.25, 0.1875], ["In", 0.25, 0.0, 0.1875], ["In", 0.0, 0.75, 0.1875], ["In", 0.25, 0.5, 0.1875], ["In", 0.5, 0.25, 0.1875], ["In", 0.75, 0.0, 0.1875], ["In", 0.5, 0.75, 0.1875], ["In", 0.75, 0.5, 0.1875], ["As", 0.125, 0.125, 0.1406], ["As", 0.375, 0.375, 0.1406], ["As", 0.125, 0.625, 0.1406], ["As", 0.375, 0.875, 0.1406], ["As", 0.625, 0.125, 0.1406], ["As", 0.875, 0.375, 0.1406], ["As", 0.625, 0.625, 0.1406], ["As", 0.875, 0.875, 0.1406], ["In", 0.9967, 0.0029, 0.0943], ["In", 0.2487, 0.2475, 0.0941], ["In", 0.0028, 0.4984, 0.0936], ["In", 0.2512, 0.7501, 0.0944], ["In", 0.5039, 0.995, 0.0937], ["In", 0.7573, 0.2456, 0.0951], ["In", 0.5043, 0.5016, 0.0947], ["In", 0.7531, 0.7473, 0.0914], ["As", 0.1199, 0.3669, 0.0446], ["As", 0.3674, 0.1131, 0.0495], ["As", 0.13, 0.8851, 0.0515], ["As", 0.3891, 0.6377, 0.0457], ["As", 0.643, 0.3824, 0.0516], ["As", 0.8789, 0.1302, 0.0421], ["As", 0.6336, 0.8838, 0.0409], ["As", 0.8795, 0.6189, 0.046], ["In", 0.9939, 0.2501, 0.9891], ["In", 0.2315, 0.0142, 0.9969], ["In", 0.016, 0.7511, 0.0079], ["In", 0.2895, 0.4678, 0.0171], ["In", 0.5111, 0.2413, 0.0195], ["In", 0.7365, 0.0345, 0.9928], ["In", 0.4842, 0.7905, 0.9953], ["In", 0.7626, 0.4897, 0.9948], ["Al", 0.628, 0.4489, 0.5395], ["O", 0.7624, 0.3302, 0.7384], ["O", 0.3577, 0.85, 0.8831], ["O", 0.6144, 0.5609, 0.7598], ["Al", 0.4066, 0.3394, 0.8694], ["Al", 0.4928, 0.4143, 0.9491], ["O", 0.3856, 0.1108, 0.9166], ["Al", 0.8974, 0.347, 0.7239], ["Lu", 0.7597, 0.3894, 0.6394], ["O", 0.402, 0.9195, 0.5675], ["O", 0.1042, 0.1656, 0.8074], ["O", 0.5768, 0.0828, 0.5979], ["Lu", 0.584, 0.9539, 0.7156], ["O", 0.9962, 0.7106, 0.6743], ["Al", 0.3607, 0.5716, 0.8875], ["O", 0.4576, 0.377, 0.7301], ["Al", 0.0696, 0.7989, 0.8343], ["O", 0.1286, 0.5919, 0.7535], ["O", 0.8467, 0.3548, 0.8891], ["Al", 0.9212, 0.4476, 0.9191], ["O", 0.7122, 0.6451, 0.9631], ["O", 0.7317, 0.5478, 0.5495], ["O", 0.5999, 0.7562, 0.5251], ["O", 0.8402, 0.3696, 0.5809], ["Lu", 0.4808, 0.4903, 0.7915], ["Al", 0.2822, 0.7908, 0.5658], ["O", 0.977, 0.8191, 0.795], ["Al", 0.4959, 0.6577, 0.5372], ["O", 0.0601, 0.4628, 0.9033], ["Lu", 0.0342, 0.0663, 0.6145], ["Lu", 0.5522, 0.2081, 0.5516], ["O", 0.657, 0.8585, 0.6007], ["Al", 0.1622, 0.3893, 0.8769], ["O", 0.6946, 0.9983, 0.6651], ["Lu", 0.4698, 0.1303, 0.7972], ["Lu", 0.6818, 0.6861, 0.5948], ["O", 0.129, 0.9445, 0.9499], ["O", 0.3453, 0.1653, 0.7586], ["Lu", 0.4749, 0.4551, 0.624], ["Al", 0.8785, 0.2688, 0.5458], ["Lu", 0.0239, 0.5317, 0.8011], ["Lu", 0.2587, 0.4564, 0.5308], ["O", 0.8504, 0.0108, 0.5958], ["O", 0.8988, 0.5968, 0.9197], ["O", 0.3634, 0.7123, 0.5289], ["O", 0.1797, 0.3137, 0.5486], ["Lu", 0.8627, 0.9477, 0.8009], ["O", 0.7292, 0.3877, 0.8147], ["O", 0.5248, 0.5299, 0.5134], ["O", 0.8139, 0.6556, 0.7213], ["O", 0.7234, 0.9727, 0.8441], ["Lu", 0.0104, 0.8859, 0.7289], ["Lu", 0.2707, 0.6169, 0.6262], ["Lu", 0.3169, 0.4768, 0.7151], ["Al", 0.1152, 0.1891, 0.5392], ["O", 0.9125, 0.3781, 0.6723], ["O", 0.6169, 0.787, 0.7234], ["Al", 0.4985, 0.8371, 0.8954], ["Al", 0.8421, 0.0238, 0.541], ["Al", 0.0956, 0.0445, 0.838], ["Lu", 0.5669, 0.6176, 0.7004], ["O", 0.9019, 0.3987, 0.9703], ["O", 0.9591, 0.0203, 0.8561], ["O", 0.6386, 0.3274, 0.5099], ["Al", 0.0753, 0.6405, 0.5368], ["O", 0.6853, 0.6669, 0.6574], ["O", 0.35, 0.3795, 0.4833], ["Al", 0.8244, 0.7115, 0.9398], ["O", 0.7493, 0.927, 0.5197], ["O", 0.0127, 0.9528, 0.6684], ["O", 0.7772, 0.797, 0.898], ["Lu", 0.3179, 0.0335, 0.5298], ["O", 0.6149, 0.2066, 0.7725], ["Lu", 0.2703, 0.6289, 0.7993], ["O", 0.5546, 0.9744, 0.7807], ["O", 0.9863, 0.1872, 0.5618], ["Al", 0.7162, 0.9309, 0.8962], ["O", 0.3625, 0.0263, 0.8344], ["Al", 0.7381, 0.2642, 0.7884], ["O", 0.7965, 0.0161, 0.9288], ["Al", 0.7516, 0.7743, 0.7421], ["O", 0.7297, 0.8015, 0.7956], ["Lu", 0.6016, 0.2967, 0.7113], ["Lu", 0.6667, 0.3831, 0.876], ["O", 0.9049, 0.8128, 0.9638], ["O", 0.1729, 0.0721, 0.8828], ["O", 0.0061, 0.7553, 0.5206], ["O", 0.5355, 0.0691, 0.5104], ["O", 0.0372, 0.8058, 0.8869], ["O", 0.1539, 0.1404, 0.4894], ["O", 0.7891, 0.1594, 0.5292], ["Al", 0.7644, 0.9241, 0.6266], ["O", 0.5249, 0.6214, 0.5884], ["O", 0.2213, 0.3223, 0.7189], ["O", 0.5741, 0.8013, 0.8513], ["O", 0.8569, 0.1851, 0.8028], ["O", 0.652, 0.5691, 0.8808], ["Al", 0.3083, 0.895, 0.8344], ["O", 0.2023, 0.875, 0.5312], ["O", 0.3683, 0.3259, 0.6475], ["O", 0.3274, 0.49, 0.5878], ["Al", 0.9866, 0.1651, 0.7753], ["O", 0.2548, 0.6537, 0.9038], ["O", 0.6951, 0.2387, 0.6548], ["Lu", 0.2319, 0.2912, 0.7863], ["O", 0.5792, 0.9528, 0.9114], ["Lu", 0.777, 0.5131, 0.7705], ["Lu", 0.5517, 0.1319, 0.9192], ["Al", 0.9901, 0.8316, 0.6402], ["Lu", 0.5807, 0.9317, 0.5504], ["O", 0.3664, 0.9326, 0.4778], ["O", 0.5282, 0.1352, 0.6891], ["O", 0.616, 0.4503, 0.6713], ["Lu", 0.8509, 0.1781, 0.8785], ["O", 0.5257, 0.7379, 0.9344], ["O", 0.303, 0.4383, 0.8796], ["O", 0.142, 0.557, 0.4994], ["O", 0.3032, 0.7928, 0.6201], ["O", 0.1779, 0.0879, 0.571], ["Lu", 0.3581, 0.2038, 0.6957], ["O", 0.8412, 0.5735, 0.6212], ["Al", 0.6254, 0.892, 0.8153], ["O", 0.8958, 0.3415, 0.4983], ["Al", 0.1092, 0.651, 0.7047], ["Al", 0.0564, 0.873, 0.5419], ["O", 0.6324, 0.4529, 0.9507], ["O", 0.1782, 0.6743, 0.5724], ["Lu", 0.0785, 0.6385, 0.9063], ["O", 0.4142, 0.3747, 0.9907], ["O", 0.9729, 0.5399, 0.5443], ["Al", 0.8581, 0.5123, 0.5723], ["O", 0.9803, 0.1623, 0.9271], ["O", 0.3209, 0.8047, 0.7934], ["O", 0.3833, 0.6318, 0.7437], ["O", 0.8465, 0.8049, 0.6371], ["O", 0.4077, 0.6006, 0.8379], ["Lu", 0.2407, 0.8142, 0.934], ["O", 0.8593, 0.5962, 0.8177], ["O", 0.9364, 0.4559, 0.7539], ["O", 0.1252, 0.6985, 0.9645], ["O", 0.1699, 0.5443, 0.6735], ["Al", 0.1269, 0.1602, 0.9241], ["O", 0.5138, 0.3797, 0.8378], ["O", 0.9771, 0.9854, 0.5213], ["Lu", 0.3851, 0.9461, 0.6332], ["Lu", 0.2731, 0.2277, 0.6042], ["O", 0.1502, 0.1606, 0.9776], ["O", 0.1119, 0.217, 0.6379], ["O", 0.4578, 0.5401, 0.9264], ["O", 0.347, 0.8779, 0.978], ["O", 0.4321, 0.9019, 0.6933], ["O", 0.998, 0.2477, 0.7315], ["O", 0.6099, 0.1468, 0.9794], ["O", 0.171, 0.7829, 0.7138], ["O", 0.8335, 0.8907, 0.7349], ["O", 0.1214, 0.3996, 0.825], ["O", 0.1176, 0.6613, 0.8348], ["O", 0.189, 0.2698, 0.9015], ["O", 0.4091, 0.5754, 0.6666], ["O", 0.3122, 0.0939, 0.6468], ["Al", 0.3095, 0.1182, 0.8731], ["Al", 0.834, 0.6701, 0.6655], ["Lu", 0.9737, 0.9389, 0.9223], ["O", 0.382, 0.1875, 0.5551], ["Lu", 0.3374, 0.7948, 0.7303], ["Lu", 0.0867, 0.3386, 0.6785], ["O", 0.0495, 0.8829, 0.5953], ["O", 0.3472, 0.233, 0.8405], ["O", 0.6787, 0.2011, 0.8792], ["O", 0.3074, 0.4551, 0.7824], ["Al", 0.5986, 0.6018, 0.93], ["O", 0.493, 0.3116, 0.9121], ["Al", 0.6259, 0.117, 0.6471], ["O", 0.1613, 0.9139, 0.8289], ["O", 0.5875, 0.3747, 0.5838], ["O", 0.9901, 0.026, 0.7651], ["Lu", 0.7366, 0.6874, 0.8485]]}, "structure_after_r2scan": {"lattice_angstrom": [[12.219, 0.0, 0.0], [0.0, 12.219, 0.0], [0.0, 0.0, 32.59]], "sites_fractional": [["In", 0.0337, 0.0258, 0.4651], ["In", 0.2451, 0.2663, 0.4588], ["In", 0.9848, 0.4717, 0.4785], ["In", 0.2808, 0.7846, 0.4745], ["In", 0.4961, 0.0, 0.4562], ["In", 0.7694, 0.2503, 0.4721], ["In", 0.4791, 0.465, 0.4554], ["In", 0.7321, 0.7775, 0.4862], ["As", 0.1066, 0.3838, 0.4182], ["As", 0.373, 0.136, 0.4165], ["As", 0.1306, 0.8709, 0.4235], ["As", 0.3709, 0.6323, 0.4232], ["As", 0.6366, 0.3647, 0.4176], ["As", 0.8762, 0.1195, 0.4224], ["As", 0.63, 0.8676, 0.4209], ["As", 0.8629, 0.6291, 0.437], ["In", 0.9958, 0.2465, 0.3737], ["In", 0.248, 0.9982, 0.3744], ["In", 0.9922, 0.7434, 0.3801], ["In", 0.2477, 0.5041, 0.3757], ["In", 0.5044, 0.2536, 0.3714], ["In", 0.7499, 0.9978, 0.3745], ["In", 0.498, 0.7466, 0.3744], ["In", 0.7544, 0.5098, 0.3777], ["As", 0.125, 0.125, 0.3281], ["As", 0.375, 0.375, 0.3281], ["As", 0.125, 0.625, 0.3281], ["As", 0.375, 0.875, 0.3281], ["As", 0.625, 0.125, 0.3281], ["As", 0.875, 0.375, 0.3281], ["As", 0.625, 0.625, 0.3281], ["As", 0.875, 0.875, 0.3281], ["In", 0.0, 0.0, 0.2812], ["In", 0.25, 0.25, 0.2812], ["In", 0.0, 0.5, 0.2812], ["In", 0.25, 0.75, 0.2812], ["In", 0.5, 0.0, 0.2812], ["In", 0.75, 0.25, 0.2812], ["In", 0.5, 0.5, 0.2812], ["In", 0.75, 0.75, 0.2812], ["As", 0.125, 0.375, 0.2343], ["As", 0.375, 0.125, 0.2343], ["As", 0.125, 0.875, 0.2343], ["As", 0.375, 0.625, 0.2343], ["As", 0.625, 0.375, 0.2343], ["As", 0.875, 0.125, 0.2343], ["As", 0.625, 0.875, 0.2343], ["As", 0.875, 0.625, 0.2343], ["In", 0.0, 0.25, 0.1875], ["In", 0.25, 0.0, 0.1875], ["In", 0.0, 0.75, 0.1875], ["In", 0.25, 0.5, 0.1875], ["In", 0.5, 0.25, 0.1875], ["In", 0.75, 0.0, 0.1875], ["In", 0.5, 0.75, 0.1875], ["In", 0.75, 0.5, 0.1875], ["As", 0.125, 0.125, 0.1406], ["As", 0.375, 0.375, 0.1406], ["As", 0.125, 0.625, 0.1406], ["As", 0.375, 0.875, 0.1406], ["As", 0.625, 0.125, 0.1406], ["As", 0.875, 0.375, 0.1406], ["As", 0.625, 0.625, 0.1406], ["As", 0.875, 0.875, 0.1406], ["In", 0.9984, 0.0016, 0.093], ["In", 0.2475, 0.2477, 0.0934], ["In", 0.0031, 0.4975, 0.0931], ["In", 0.2473, 0.7532, 0.0929], ["In", 0.5049, 0.9922, 0.0933], ["In", 0.7599, 0.2432, 0.0946], ["In", 0.5042, 0.501, 0.0941], ["In", 0.752, 0.7459, 0.0915], ["As", 0.1167, 0.3645, 0.044], ["As", 0.3628, 0.1064, 0.0504], ["As", 0.128, 0.8856, 0.0481], ["As", 0.3859, 0.6349, 0.0459], ["As", 0.6441, 0.3805, 0.0519], ["As", 0.8787, 0.1277, 0.0414], ["As", 0.6319, 0.8781, 0.0409], ["As", 0.8692, 0.6096, 0.0466], ["In", 0.9943, 0.2465, 0.9867], ["In", 0.24, 0.0122, 0.9911], ["In", 0.9977, 0.7494, 0.01], ["In", 0.2844, 0.4677, 0.0157], ["In", 0.5109, 0.2345, 0.0243], ["In", 0.7336, 0.0281, 0.9936], ["In", 0.4839, 0.781, 0.9949], ["In", 0.7581, 0.4801, 0.9912], ["Al", 0.636, 0.4407, 0.5391], ["O", 0.7613, 0.3212, 0.7396], ["O", 0.3399, 0.8327, 0.8855], ["O", 0.6307, 0.5957, 0.7834], ["Al", 0.3914, 0.3223, 0.8726], ["Al", 0.4836, 0.3966, 0.9519], ["O", 0.3648, 0.0868, 0.9236], ["Al", 0.8991, 0.3387, 0.7274], ["Lu", 0.769, 0.373, 0.6425], ["O", 0.4206, 0.9346, 0.5803], ["O", 0.0995, 0.1432, 0.8053], ["O", 0.6156, 0.0784, 0.5957], ["Lu", 0.5832, 0.9459, 0.7152], ["O", 0.0106, 0.7123, 0.6832], ["Al", 0.3387, 0.5509, 0.8934], ["O", 0.5108, 0.4194, 0.7385], ["Al", 0.0625, 0.7888, 0.8357], ["O", 0.1184, 0.5902, 0.7593], ["O", 0.8308, 0.3346, 0.891], ["Al", 0.9086, 0.4354, 0.9159], ["O", 0.6923, 0.6324, 0.9639], ["O", 0.7354, 0.5411, 0.5502], ["O", 0.5947, 0.7479, 0.5281], ["O", 0.8422, 0.3578, 0.583], ["Lu", 0.4906, 0.4912, 0.8011], ["Al", 0.2627, 0.738, 0.5641], ["O", 0.9719, 0.812, 0.796], ["Al", 0.4962, 0.6434, 0.5375], ["O", 0.0313, 0.4691, 0.8888], ["Lu", 0.086, 0.0684, 0.6231], ["Lu", 0.5757, 0.2031, 0.5535], ["O", 0.673, 0.8418, 0.6015], ["Al", 0.1405, 0.3776, 0.8773], ["O", 0.7002, 0.9841, 0.6667], ["Lu", 0.4738, 0.1247, 0.8017], ["Lu", 0.6752, 0.6709, 0.5963], ["O", 0.1251, 0.9387, 0.947], ["O", 0.3625, 0.1626, 0.7584], ["Lu", 0.4908, 0.4439, 0.6263], ["Al", 0.8906, 0.2574, 0.549], ["Lu", 0.0174, 0.5202, 0.8084], ["Lu", 0.2596, 0.472, 0.5323], ["O", 0.8586, 0.9896, 0.5972], ["O", 0.8811, 0.5817, 0.9249], ["O", 0.357, 0.6772, 0.5289], ["O", 0.1901, 0.3159, 0.5445], ["Lu", 0.8494, 0.9345, 0.8041], ["O", 0.7102, 0.3741, 0.816], ["O", 0.5323, 0.519, 0.513], ["O", 0.7874, 0.6353, 0.7227], ["O", 0.7086, 0.9666, 0.8475], ["Lu", 0.9833, 0.8703, 0.7306], ["Lu", 0.2738, 0.5895, 0.6337], ["Lu", 0.344, 0.448, 0.7194], ["Al", 0.1229, 0.1887, 0.5404], ["O", 0.9177, 0.373, 0.6763], ["O", 0.5885, 0.7707, 0.7282], ["Al", 0.4816, 0.8218, 0.8961], ["Al", 0.8481, 0.0111, 0.5442], ["Al", 0.088, 0.0333, 0.8399], ["Lu", 0.5707, 0.5894, 0.708], ["O", 0.9006, 0.3884, 0.9683], ["O", 0.9506, 0.0084, 0.8568], ["O", 0.653, 0.3203, 0.5102], ["Al", 0.0625, 0.6223, 0.5392], ["O", 0.6701, 0.6629, 0.6592], ["O", 0.3456, 0.3893, 0.4838], ["Al", 0.8043, 0.7002, 0.9397], ["O", 0.7509, 0.9216, 0.5203], ["O", 0.0265, 0.9475, 0.673], ["O", 0.7518, 0.7775, 0.8975], ["Lu", 0.3494, 0.041, 0.539], ["O", 0.6144, 0.1913, 0.771], ["Lu", 0.2653, 0.6127, 0.7994], ["O", 0.548, 0.9683, 0.7807], ["O", 0.0012, 0.1829, 0.5677], ["Al", 0.6986, 0.9135, 0.8982], ["O", 0.3652, 0.0064, 0.837], ["Al", 0.7332, 0.2537, 0.7887], ["O", 0.7801, 0.9999, 0.93], ["Al", 0.7253, 0.7534, 0.7471], ["O", 0.7195, 0.8015, 0.799], ["Lu", 0.5962, 0.282, 0.7115], ["Lu", 0.653, 0.3633, 0.8785], ["O", 0.8852, 0.8027, 0.9642], ["O", 0.1653, 0.0777, 0.8823], ["O", 0.9882, 0.7403, 0.5346], ["O", 0.5308, 0.0632, 0.5142], ["O", 0.0174, 0.7956, 0.8871], ["O", 0.1435, 0.1454, 0.4892], ["O", 0.8021, 0.1488, 0.5317], ["Al", 0.7744, 0.9104, 0.629], ["O", 0.5187, 0.6009, 0.5885], ["O", 0.232, 0.3031, 0.7206], ["O", 0.5525, 0.7946, 0.8506], ["O", 0.8503, 0.1787, 0.8061], ["O", 0.6276, 0.5499, 0.8805], ["Al", 0.3012, 0.8777, 0.8357], ["O", 0.1951, 0.8333, 0.5324], ["O", 0.3975, 0.3099, 0.6593], ["O", 0.3222, 0.4486, 0.5959], ["Al", 0.9771, 0.1521, 0.7764], ["O", 0.2365, 0.6315, 0.9127], ["O", 0.7013, 0.225, 0.6595], ["Lu", 0.23, 0.275, 0.7873], ["O", 0.5617, 0.936, 0.9145], ["Lu", 0.7731, 0.4977, 0.7742], ["Lu", 0.5356, 0.115, 0.9237], ["Al", 0.0017, 0.8262, 0.6449], ["Lu", 0.5895, 0.9276, 0.5565], ["O", 0.3687, 0.9239, 0.4872], ["O", 0.5261, 0.1171, 0.6862], ["O", 0.626, 0.439, 0.6714], ["Lu", 0.8339, 0.1563, 0.8809], ["O", 0.509, 0.7213, 0.9342], ["O", 0.2837, 0.4143, 0.8856], ["O", 0.1325, 0.5571, 0.4979], ["O", 0.3006, 0.7553, 0.6148], ["O", 0.1998, 0.0959, 0.5705], ["Lu", 0.346, 0.1661, 0.6934], ["O", 0.8348, 0.5653, 0.624], ["Al", 0.612, 0.8875, 0.8174], ["O", 0.9084, 0.3255, 0.5001], ["Al", 0.1216, 0.6409, 0.7093], ["Al", 0.0538, 0.8596, 0.5476], ["O", 0.6235, 0.4344, 0.9498], ["O", 0.1759, 0.6209, 0.5738], ["Lu", 0.0589, 0.6344, 0.9083], ["O", 0.4122, 0.3655, 0.9963], ["O", 0.9705, 0.5158, 0.5456], ["Al", 0.8566, 0.5014, 0.5752], ["O", 0.9627, 0.125, 0.9307], ["O", 0.3154, 0.7877, 0.7951], ["O", 0.3983, 0.6094, 0.7501], ["O", 0.8569, 0.7946, 0.6442], ["O", 0.3878, 0.5831, 0.845], ["Lu", 0.2306, 0.7979, 0.9384], ["O", 0.8505, 0.5811, 0.8222], ["O", 0.9353, 0.4454, 0.7591], ["O", 0.1051, 0.6936, 0.9676], ["O", 0.1712, 0.52, 0.6802], ["Al", 0.108, 0.1446, 0.9256], ["O", 0.4995, 0.3546, 0.8405], ["O", 0.9834, 0.9723, 0.5241], ["Lu", 0.3439, 0.912, 0.6378], ["Lu", 0.2856, 0.2674, 0.6021], ["O", 0.1446, 0.1511, 0.9781], ["O", 0.1358, 0.2403, 0.6384], ["O", 0.4414, 0.5216, 0.931], ["O", 0.343, 0.8657, 0.9799], ["O", 0.4278, 0.9019, 0.6929], ["O", 0.0001, 0.2406, 0.7349], ["O", 0.602, 0.1369, 0.9824], ["O", 0.2168, 0.7487, 0.7082], ["O", 0.8115, 0.8656, 0.735], ["O", 0.1212, 0.3794, 0.8239], ["O", 0.1164, 0.6545, 0.8384], ["O", 0.1149, 0.2801, 0.9129], ["O", 0.4172, 0.5596, 0.6701], ["O", 0.2653, 0.0632, 0.6493], ["Al", 0.3074, 0.0907, 0.8758], ["Al", 0.8161, 0.6621, 0.6681], ["Lu", 0.9614, 0.9302, 0.9241], ["O", 0.4059, 0.1972, 0.5637], ["Lu", 0.3718, 0.7754, 0.7348], ["Lu", 0.0947, 0.3465, 0.684], ["O", 0.0724, 0.8741, 0.601], ["O", 0.3323, 0.2123, 0.8462], ["O", 0.6596, 0.1825, 0.8828], ["O", 0.3162, 0.4332, 0.7843], ["Al", 0.5807, 0.5862, 0.9301], ["O", 0.4736, 0.2915, 0.9162], ["Al", 0.6357, 0.1033, 0.6479], ["O", 0.1555, 0.9038, 0.8325], ["O", 0.5998, 0.368, 0.5844], ["O", 0.9586, 0.0169, 0.7629], ["Lu", 0.7067, 0.6658, 0.8438]]}, "definitions": "The barrier for holes is the channel's valence edge less the insulator's, and that for electrons is the insulator's conduction edge less the channel's. By our own rule, the glass's valence edge passes over one filled level for every 20 anions, which in oxides usually puts it 0.2 to 0.7 eV under the highest, and with nitrogen can put it further. Its conduction edge passes over up to as many empty levels that are spread over fewer than ten atoms.", "run_times": ["r²SCAN and HSE06 on the channel's crystal in our DFT code (8 atoms): 52 s on 16 vCPUs (AMD EPYC).", "melt, quench and vibrations of the glass with PET-MAD, 6 runs (110 atoms): 2,992 to 3,443 s each on 4 vCPUs (AMD EPYC).", "r²SCAN relaxation of the glass in our DFT code, 6 runs (110 atoms): 153 to 963 s each on 16 vCPUs (AMD EPYC, Intel Xeon).", "levels of the glass in our DFT code, once with HSE06 and twice with dielectric-dependent PBE0, 6 runs (110 atoms): 305 to 1,086 s each on 16 vCPUs (AMD EPYC, Intel Xeon).", "melt and quench of the insulator on the channel with PET-MAD, 10 runs (265 atoms): 552 to 3,161 s each on 16 vCPUs (AMD EPYC, Intel Xeon).", "r²SCAN relaxation of the stack in our DFT code, 10 runs (265 atoms): 304 to 1,078 s each on 16 vCPUs (AMD EPYC, Intel Xeon)."]}